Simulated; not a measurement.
{"formula": "MgCr6P4", "space_group": "P-6m2", "property": "surface energy and work function", "of": {"face": "(1 1 -2 0)", "termination": "P, with 2 Cr at 0.31 Å beneath it as cut"}, "method": {"name": "r²SCAN on a slab", "program": "dft", "known_error": "In our r²SCAN tests on four faces of Fe and Ni, work functions were 0.25 to 1.0 eV too low, and Fe's mean surface energy matched measurement; other magnets' are untested."}, "notes": ["The slab was started in the crystal's magnetic order, and no other was tried at the face.", "The surface stress is rough: in our test on one face of a metal, it went from 0.8 to 1.9 N/m with the mesh and the thickness.", "The moments are sizes, for each element's outermost atoms, however deep those lie. Each is within a sphere whose radius is about 0.4 of its atom's shortest bond, so a change in that bond at the face changes the value by that alone.", "The cut parts a slightly buckled plane of atoms, and a face that ends in the whole plane can have very different values.", "The cut breaks 18.5 Cr–Cr (2.78 to 2.82 Å), 13.9 Cr–P (2.37 to 2.52 Å) and 9.3 Mg–P (2.77 Å) bonds per nm², for the two new faces together.", "The slab is bare and stoichiometric. A learned potential (PET-OMat) chose its cut and starting positions, from which r²SCAN relaxed it. A reconstruction may have been missed, and no other thickness was tried.", "The remaining notes are on the crystal's structure and ground state.", "r²SCAN puts the magnetic metals Cr, Fe and Co too low in energy beside many of their compounds, so one that has been made can seem unstable, most of all where that element is among its competing phases.", "r²SCAN can give a metal moments that are too large, or that the real one lacks, and can choose the wrong order.", "r²SCAN's large moments on Cr made several metals' volumes over 5% too large in our tests."], "caution": "The crystal's structure or ground state is in some doubt; see the notes after the results.", "values": {"surface_energy_J_per_m2": 1.53, "work_function_eV": 4.06, "tensile_surface_stress_averaged_over_directions_N_per_m": 0.3, "outer_atoms_move_out_from_slab_middle_A": {"P": 0.03}, "moment_within_spheres_of_topmost_atoms_μB": {"Cr": 3.2}, "their_moment_within_spheres_in_the_crystal_μB": {"Cr": {"least": 2.16, "greatest": 2.79}}}, "structure": {"cell": {"a": 7.097, "c": 3.498}, "sites": [["Mg", "1a", 0, 0, 0], ["Cr", "3j", 0.5397, 0.4603, 0], ["Cr", "3k", 0.2052, 0.7948, 0.5], ["P", "1c", "1/3", "2/3", 0], ["P", "3k", 0.8244, 0.1756, 0.5]], "relaxed_in": "r²SCAN", "starting_structure": "a calculated one from the Open Quantum Materials Database", "slab": {"atoms": 44, "thickness_A": 14.1, "surface_cell": {"a": 3.5, "b": 12.35, "gamma": 90.0}}}, "ground_state": {"method": "r²SCAN", "program": "dft", "energy_above_hull_meV_per_atom": 14, "magnetic_order": "antiferromagnetic"}, "notes_on_the_results": {"notes": ["The remaining notes are on the crystal's structure and ground state.", "A non-collinear magnetic order, of which none was calculated, is likely to be lower.", "In its magnetic order, a distortion strains the crystal by up to 0.5% and shifts atoms by up to 0.08 Å, which is averaged out in the structure that is given."]}, "run_times": {"this_property": ["The learned potential PET-OMat, first guess at the structure, which DFT may not use (22 atoms): 11 s on 4 vCPUs (AMD EPYC).", "The learned potential PET-OMat, screening and relaxations of candidate slabs, 5 runs: from 37 s (at most 96 atoms, 1 face) to 4.7 min (at most 135 atoms, 3 faces) on 16 vCPUs, summing to 13 min.", "r²SCAN relaxation in a fixed cell, 4 runs (spin-polarised, cell with vacuum): from 4.1 min (22 atoms, 66 k-points, 6 steps) to 87 min (88 atoms, 18 k-points, 8 steps) on 16 vCPUs (AMD EPYC), summing to 2.1 h.", "r²SCAN single point, 7 runs (spin-polarised): from 1.9 min (22 atoms, 128 k-points, cell with vacuum) to 62 min (44 atoms, 384 k-points) on 16 vCPUs (AMD EPYC), summing to 95 min.", "r²SCAN single point (88 atoms, 40 k-points, spin-polarised, cell with vacuum): 11 min on 32 vCPUs (AMD EPYC).", "Together these used 69 vCPU-hours.", "These runs were for 4 cuts of its faces together."]}}